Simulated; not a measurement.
{"formula": "CuV4Se8", "space_group": "F-43m", "property": "magnetocrystalline anisotropy and orbital moments", "method": {"name": "r²SCAN with spin–orbit coupling, by second variation with a local stand-in for r²SCAN's exchange–correlation kernel in the spins' response", "program": "dft", "known_error": "We haven't tested its orbital moments against measurements."}, "notes": ["Orbital moments are means over a site's atoms, within atomic spheres, in second variation, and positive where parallel to the atom's spin.", "The finest k-mesh has 216 points, with 148 empty bands and a smearing of 0.1 eV.", "An element's sites are numbered as they come in the structure.", "The remaining notes are on the crystal's structure and ground state.", "Without a U, r²SCAN can turn an insulating sulfide or selenide with moments into a metal, as r²SCAN did GaV₄S₈ in our tests, though most such metals had no gap in HSE06 either.", "r²SCAN can give a metal moments that are too large, or that the real one lacks, and can choose the wrong order."], "structure": {"cell": {"a": 10.181}, "sites": [["Cu", "4a", 0, 0, 0], ["V", "16e", 0.3892, 0.3892, 0.3892], ["Se", "16e", 0.1342, 0.1342, 0.1342], ["Se", "16e", 0.6285, 0.6285, 0.6285]], "relaxed_in": "r²SCAN", "starting_structure": "a calculated one from the Alexandria database"}, "values": {"anisotropy_constant_MJ_per_m3": null, "spin_magnetisation_T": 0.26, "orbital_moments_μB": {"spins along a": {"Cu": 0.006, "V": -0.022, "Se2": 0.004}}}, "ground_state": {"method": "r²SCAN", "program": "dft", "energy_above_hull_meV_per_atom": 9, "magnetic_order": "ferromagnetic"}, "notes_on_the_results": {"notes": ["Spin–orbit coupling is added to the collinear state by second variation. In r²SCAN the spin moments within atomic spheres are Cu −0.06, V 1.50, Se1 −0.08, Se2 −0.13 μB.", "The crystal and its order are cubic, so to second order in the coupling no direction is favoured. The fourth-order constant that is left isn't calculated. In a metal it is usually some hundredths of a MJ/m³, but can be much more where an atom has a large orbital moment."]}, "run_times": {"this_property": ["r²SCAN single point with force-theorem magnetic anisotropy (13 atoms, 6×6×6 k-mesh, spin-polarised): 65 s on 16 vCPUs (AMD EPYC)."]}}